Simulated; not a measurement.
{"formula": "Ba2HfTiS6", "space_group": "Fm-3m", "property": "spin–orbit splittings at the band edges", "method": {"name": "r²SCAN with spin–orbit coupling", "program": "dft", "known_error": "In our tests on 11 semiconductors with no atom heavier than tellurium, r²SCAN's split-off energies were typically 5% under the measured ones (in Carrier and Wei, arXiv:cond-mat/0403409), while its gaps are usually too narrow, and its spin splittings have had only one test against measurement (Sakano et al., arXiv:1205.3005)."}, "notes": ["The bands, and so the gap, were made self-consistent with spin–orbit coupling, with no atom moved.", "The crystal has an inversion, which with time reversal keeps every level twofold, so no band's spins are split."], "caution": "The crystal's structure or ground state is in some doubt; see the notes after the results.", "structure": {"cell": {"a": 9.811}, "sites": [["Ba", "8c", 0.25, 0.25, 0.25], ["Hf", "4a", 0, 0, 0], ["Ti", "4b", 0.5, 0.5, 0.5], ["S", "24e", 0.2545, 0, 0]], "relaxed_in": "r²SCAN", "starting_structure": "a calculated one from the Open Quantum Materials Database"}, "values": {"r²SCAN_gap_without_the_coupling_eV": 0.31, "r²SCAN_gap_with_the_coupling_eV": 0.26, "valence_top_at": "Γ", "conduction_bottom_at": "Γ", "valence_split_off_energy_eV": 0.047, "valence_spin_splitting_meV": 0, "valence_spin_splitting_coefficient_α_eV_Å": 0, "conduction_split_off_energy_eV": 0.075, "conduction_spin_splitting_meV": 0, "conduction_spin_splitting_coefficient_α_eV_Å": 0}, "ground_state": {"method": "r²SCAN", "program": "dft", "energy_above_hull_meV_per_atom": 45, "magnetic_order": "none"}, "notes_on_the_results": {"notes": ["Without the coupling, the valence edge at Γ is a threefold level. With it, the edge there is fourfold, counting spins, and a twofold level lies 47 meV lower, which is the split-off energy.", "Without the coupling, the conduction edge at Γ is a threefold level. With it, the edge there is fourfold, counting spins, and a twofold level lies 75 meV higher, which is the split-off energy.", "The remaining notes are on the crystal's structure and ground state.", "In r²SCAN, a gap as narrow as this crystal's is often half the real one, or less."]}, "run_times": {"this_property": ["r²SCAN+SOC single point with band energies (10 atoms, 4×4×4 k-mesh, with a search for the band edges over many further k-points): 8 s on 16 vCPUs (AMD EPYC)."]}}